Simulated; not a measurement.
{"formula": "Sc3RhO", "space_group": "Cmcm", "property": "plasma frequency and Fermi velocity", "method": {"name": "r²SCAN", "program": "The DFT code and BoltzTraP2 26.3.1", "known_error": "In our tests on 28 metals, its plasma frequencies missed the measured ones by 13% in the median and were mostly too high, most of all in the magnets Fe and FeSn, at 1.7 and 2.6 times the measured."}, "notes": ["BoltzTraP2 interpolated the bands from 238 irreducible k-points. The sums over the Fermi surface are at 300 K, without spin–orbit coupling. The plasma frequency is Drude's, unscreened. All electrons are taken to have one mean free path λ, which isn't calculated. Correlations that make electrons heavier are left out."], "values": {"plasma_frequency_eV": 2.4, "rms_fermi_velocity_1e5_m_per_s": 2.13, "resistivity_times_mean_free_path_1e-16_ohm_m2": 20.2, "lowest_plasma_frequency_eV": 1.87, "highest_plasma_frequency_eV": 2.83, "resistivity_times_mean_free_path_along_best_axis_1e-16_ohm_m2": 15.8, "resistivity_times_mean_free_path_along_worst_axis_1e-16_ohm_m2": 33.5}, "structure": {"cell": {"a": 3.283, "b": 11.553, "c": 8.472}, "sites": [["Sc", "4c", 0, 0.0541, 0.25], ["Sc", "8f", 0, 0.3682, 0.061], ["Rh", "4c", 0, 0.7412, 0.25], ["O", "4a", 0, 0, 0]], "relaxed_in": "r²SCAN", "starting_structure": "a calculated one from the Alexandria database"}, "ground_state": {"method": "r²SCAN", "program": "dft", "energy_above_hull_meV_per_atom": 24, "magnetic_order": "none"}, "notes_on_the_results": {"notes": ["The plasma frequency is 2.83 eV along c, 2.41 along a and 1.87 along b, with a root mean square of 2.40. On their own k-mesh, these sums have 0.78 states per eV and atom at the Fermi level.", "The resistivity times λ is 15.8 × 10⁻¹⁶ Ω m² along c, 18.0 along a and 33.5 along b, with a harmonic mean of 20.2."]}, "run_times": {"this_property": ["r²SCAN single point with band energies, 3 runs (10 atoms, 288 k-points): from 9 s (bands at 96 k-points) to 20 s (bands at 320 k-points) on 16 vCPUs (AMD EPYC), summing to 40 s.", "BoltzTraP2, band interpolation and Boltzmann transport, 2 runs (10 atoms, 7 bands): 3 s (96 irreducible k-points) and 3 s (238 irreducible k-points) on 4 vCPUs (AMD EPYC).", "Together these used 11 vCPU-minutes."]}}